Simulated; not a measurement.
{"formula": "Rb2ZnI4", "space_group": "P2_1/m", "property": "spin–orbit splittings at the band edges", "method": {"name": "r²SCAN with spin–orbit coupling", "program": "dft", "known_error": "In our tests on 11 semiconductors with no atom heavier than tellurium, r²SCAN's split-off energies were typically 5% under the measured ones (in Carrier and Wei, arXiv:cond-mat/0403409), while its gaps are usually too narrow, and its spin splittings have had only one test against measurement (Sakano et al., arXiv:1205.3005)."}, "notes": ["The bands, and so the gap, were made self-consistent with spin–orbit coupling, with no atom moved.", "The crystal has an inversion, which with time reversal keeps every level twofold, so no band's spins are split.", "The remaining notes are on the crystal's structure and ground state.", "The gap of a halide in r²SCAN+rVV10 is typically 25 to 35% too narrow, by our tests.", "With spin–orbit coupling a gap in r²SCAN+rVV10 is usually too narrow, so it needn't be nearer the real one than the gap without."], "values": {"r²SCAN_gap_without_the_coupling_eV": 3.65, "r²SCAN_gap_with_the_coupling_eV": 3.42, "valence_top_at": "Γ", "conduction_bottom_at": "Γ", "valence_spin_splitting_meV": 0, "valence_spin_splitting_coefficient_α_eV_Å": 0, "conduction_spin_splitting_meV": 0, "conduction_spin_splitting_coefficient_α_eV_Å": 0}, "structure": {"cell": {"a": 7.567, "b": 8.058, "c": 10.287, "beta": 109.81}, "sites": [["Rb", "2e", 0.1942, 0.25, 0.0376], ["Rb", "2e", 0.2967, 0.25, 0.5869], ["Zn", "2e", 0.8037, 0.25, 0.2163], ["I", "2e", 0.5798, 0.25, 0.3596], ["I", "2e", 0.6308, 0.25, 0.9472], ["I", "4f", 0.0256, 0.5066, 0.2799]], "relaxed_in": "r²SCAN+rVV10", "starting_structure": "a calculated one from the Materials Project"}, "ground_state": {"method": "r²SCAN+rVV10", "program": "dft", "energy_above_hull_meV_per_atom": 0, "magnetic_order": "none"}, "notes_on_the_results": {"notes": ["Without the coupling, neither edge is a threefold level that lies clear of the other bands, so no split-off energy is given."]}, "run_times": {"this_property": ["r²SCAN single point (14 atoms, 3×3×3 k-mesh): 15 s on 4 vCPUs (AMD EPYC).", "r²SCAN single point (14 atoms, 72 k-points): 11 s on 16 vCPUs (AMD EPYC).", "r²SCAN single point with band energies (14 atoms, 3×3×3 k-mesh, bands at 51 k-points): 16 s on 16 vCPUs (AMD EPYC).", "r²SCAN single point with band energies (14 atoms, 3×3×3 k-mesh, bands at 16 k-points): 22 s on 4 vCPUs (AMD EPYC).", "r²SCAN+SOC single point with band energies (14 atoms, 3×3×3 k-mesh, with a search for the band edges over many further k-points): 24 s on 16 vCPUs (AMD EPYC).", "Together these used 16 vCPU-minutes."]}}